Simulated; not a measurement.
{"formula": "ZnPtF6", "space_group": "R-3", "property": "point defect", "of": {"defect": "Pt on Zn's site"}, "method": {"name": "r²SCAN supercell at one k-point, searched from several starting structures in PBEsol, corrected for its size, and set against HSE06's band edges", "program": "VASP 6.6.1, with our DFT code for the band edges and the permittivity, and pydefect 0.10.1 for the correction", "known_error": "This sort of defect wasn't checked systematically, but donors' levels deeper than 0.1 eV were 0.4 eV from measured ones on average, and anion vacancies' 0.6 eV; formation energies were 0.5 eV off for Schottky and Frenkel pairs, nearly all in halides, and a like calculation of neutral oxygen vacancies was 0.8 eV off."}, "notes": ["Charges from +4 to −2 were calculated, in a supercell of 64 atoms whose images lie 9.9 Å apart. There, at one k-point, VASP relaxed 17 defect structures with PBEsol, and then, with r²SCAN, the best at each charge that the defect held. A relaxation stops, often at its first step in the second functional, once it is predicted to gain under 4 meV more in the first or 8 meV in the second, and that gain is counted. One that runs out of steps may have up to 50 meV left. The size correction (after Kumagai and Oba) uses a static permittivity of 5.3 to 6.1 by axis.", "Where Pt has a partly filled d or f shell, its levels are less sure, since r²SCAN misplaces such a shell.", "The remaining notes are on the crystal's structure and ground state.", "In our tests on compounds of Rh, Ir, Pd, Pt or Au with oxygen or a halogen, the gap in r²SCAN was typically 30 to 50% narrower than HSE06's, which may itself be too wide.", "With spin–orbit coupling a gap in r²SCAN is usually too narrow, so it needn't be nearer the real one than the gap without."], "caution": "Some of these results are doubtful; see the notes after them.", "values": {"host_band_gap_eV": 4.36, "stable_charges": [2, 1, 0], "further_charges_may_be_stable": true, "transition_levels": [{"charges": "+2/+1", "above_valence_band_eV": 0.97, "below_conduction_band_eV": 3.39}, {"charges": "+1/0", "above_valence_band_eV": 2.08, "below_conduction_band_eV": 2.28}], "formation_energy_with_fermi_level_at_valence_band_top_eV": {"+2": -2.69, "+1": -1.72, "0": 0.36}, "formation_energy_with_fermi_level_in_mid_gap_eV": 0.36, "growth_for_these_energies": {"favours_the_defect": "most", "chemical_potentials_from_elements_at_0_K_eV": {"Pt": 0.0, "Zn": -4.85}, "in_equilibrium_with": ["elemental Pt", "solid PtF₄ from the Materials Project"]}, "opposite_growth": {"chemical_potentials_from_elements_at_0_K_eV": {"Pt": -3.52, "Zn": -5.59}, "in_equilibrium_with": ["F₂ gas at 1000 K and 1 bar", "solid ZnF₂ from the Materials Project"], "adds_to_formation_energy_eV": 2.78}, "unpaired_electrons": {"+2": 0, "+1": 1, "0": 2}, "capture_of_a_carrier": {"charge_before": 1, "captures": "electron", "zero_phonon_line_eV": 2.28, "relaxation_energy_eV": 0.63, "mean_phonon_energy_meV": 51, "huang_rhys_factor": 12.3, "classical_barrier_to_nonradiative_capture_eV": 1.08, "emission_peak_if_radiative_eV": 1.65, "emission_width_at_300_K_eV": 0.49}}, "structure": {"cell": {"a": 4.971, "c": 13.79}, "sites": [["Zn", "3a", 0, 0, 0], ["Pt", "3b", 0, 0, 0.5], ["F", "18f", 0.0084, 0.3556, 0.2488]], "relaxed_in": "r²SCAN", "starting_structure": "a measured one from the Crystallography Open Database"}, "ground_state": {"method": "r²SCAN", "program": "our DFT code", "energy_above_hull_meV_per_atom": 0, "magnetic_order": "none"}, "notes_on_the_results": {"notes": ["Aligned by the mean electrostatic potential, HSE06's valence-band top lies 1.16 eV below r²SCAN's, and its conduction-band bottom 0.57 eV above r²SCAN's, whose gap is 2.62 eV with the supercell's settings. These values leave out spin–orbit coupling, which narrows the ground state's gap by 0.11 eV. Unless it is said below, a deep level stays put while those edges move, so its depth changes by that edge's shift.", "At a charge of +2, it has 6 F at 2.00 Å, where Zn had 6 F at 2.02 Å. At a charge of +1, with one unpaired electron and 69% of the atoms' spin on one Pt, it has 6 F at 2.00 to 2.17 Å, where Zn had 6 F at 2.02 Å. At a charge of 0, with two unpaired electrons and 69% of the atoms' spin on one Pt, it has 6 F at 2.12 Å, where Zn had 6 F at 2.02 Å. At a charge of −1, with one unpaired electron and 61% of the atoms' spin on one Pt, it has 6 F at 2.11 to 2.14 Å, where Zn had 6 F at 2.02 Å. At a charge of −2, it has 6 F at 2.08 Å, where Zn had 6 F at 2.02 Å.", "At a charge of +1 the defect can capture an electron from the conduction-band bottom, which frees 2.28 eV. The atoms then move, by 2.4 amu^½ Å in mass-weighted distance, and give 0.63 eV to phonons, so the emission peaks at 1.65 eV. Of that relaxation, 0.23 eV is the correction for the cell's size, mostly for the ions' polarisation beyond it. The motion and its forces are only those within the cell. By the forces that set off that motion, the phonons' mean energy is 51 meV, and so the Huang–Rhys factor is 12. That makes the band 0.42 eV wide at half its height in the cold, and 0.49 eV at 300 K. The two states' parabolas cross 1.1 eV up, which is the classical barrier to capture without light. Any error in HSE06's gap passes into these energies. Stiff modes rule the phonons' mean energy, so the Huang–Rhys factor is a lower bound. The electron is taken from its band's edge, though by this method it first traps itself in this crystal, by 1.02 eV, which would lower the zero-phonon line by as much. In our tests in GaN, this method's emission peaks were 0.15 to 0.9 eV too low.", "At a charge of −1, but for the move of the conduction-band bottom to HSE06's, electrons are bound hardly more deeply than in the perfect crystal, if at all, and may lie on the host. So that charge isn't counted. At a charge of −2, but for the move of the conduction-band bottom to HSE06's, electrons are bound hardly more deeply than in the perfect crystal, if at all, and may lie on the host. So that charge isn't counted. Whether a charge more negative than 0 is stable isn't known, since that turns on an energy that this method can't give.", "These numbers aren't settled, and are only for information. With the Fermi level at the valence-band top, the formation energy came out at 4.22 eV at a charge of −1 and 8.57 eV at −2. Counted from the valence-band top, the runs put the level (0/−1) at 3.87 eV and the level (−1/−2) at 4.35 eV.", "F₂ is taken as no richer than at 1000 K and 1 bar, and all else is at 0 K. With the Fermi level less than 1.72 eV above the valence-band top its energy is below zero, so it would form until it had pushed the Fermi level back.", "The size correction reaches 1.5 eV, so the energy at a charge of +2 is less sure. The level (+2/+1) lies inside r²SCAN's own valence band, and would leave the gap if it moved with that edge to HSE06's. Each charge's spin was chosen in PBEsol, at a k-point that splits degenerate levels, so a higher one may be the true one. Only the nearest neighbours are listed, so longer bonds may be left out. In such a compound of Pt, HSE06's gap may be too wide as well as too narrow, and the levels' depths err with it. The edges' error also passes into the formation energies of charged states, and of those with a shallow or localised carrier."]}, "run_times": {"this_property": ["Our DFT code, r²SCAN single point (8 atoms, 98 k-points): 3 s on 4 vCPUs (Intel Xeon).", "Our DFT code, HSE06 single point with band energies (8 atoms, 98 k-points, bands at 1 k-point): 16 s on 16 vCPUs (Intel Xeon).", "Our DFT code, r²SCAN single point with band energies (8 atoms, 6×6×6 k-mesh, bands at 4 k-points): 5 s on 4 vCPUs (Intel Xeon).", "Our DFT code, r²SCAN DFPT Γ-point phonons, permittivity and Born charges with their ground state (8 atoms, 196 k-points): 1.9 min on 16 vCPUs (Intel Xeon).", "pydefect, finite-size charge corrections, 18 runs: 2 s each on 4 vCPUs (AMD EPYC), summing to 36 s.", "Its runs, timed or not, include those on the perfect crystal, and any on an element, but not those behind its hull of competing phases."]}}